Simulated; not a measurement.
{"material": "amorphous Ge₂Sc₂O₇ on 4H-SiC", "family": "amorphous insulators on GaN and silicon carbide", "design": {"channel": "4H-SiC", "host": "Ge", "guest": "Sc", "share": 0.5, "nitrogen": 0}, "what": "one periodic stack of amorphous Ge₂Sc₂O₇ and 4H-SiC(0001), with two interfaces", "formula": "Sc18C120Ge18H24O75Si120", "method": "Quenched from the melt with the learned potential PET-MAD, and partly relaxed in r²SCAN with the channel's inner planes held. The barriers use this stack's line-up, HSE06 edges for the channel, and dielectric-dependent PBE0 edges for the vibrating glass. The channel is two mirrored halves, whose backs are capped with hydrogen and face each other across a gap.", "check_against_measurements": {"summary": "Barriers for holes were compared with 18 photoemission values from three groups, mostly of simple oxides on GaN. A change of insulator within one group's values was 0.63 eV off, against 1.03 eV for predicting no change, but among the metal oxides alone it was hardly better than predicting no change. Barriers for electrons failed the same check (1.6 eV off, no better than no change), and oxynitrides, the interface's own dipole and the other properties are unchecked.", "properties": {"barrier for holes": {"bar": "missed, with an error in a change of 0.63 eV, where 0.5 was allowed and predicting no change gives 1.03", "least_change_taken_as_resolved": "0.65 eV"}}, "failed": {"barrier for electrons": "an error in a change of 1.63 eV, against a bar of 0.50 and 1.60 for predicting no change"}}, "known_limit": "Against 12 measured cases on GaN and SiC, ten of this method's conduction edges were within about 0.8 eV, as often high as low. MgO's was about 3 eV too low, and that of an oxide of Al and Ti 1.5 eV too high. So a change in the barrier for electrons between insulators was no better than predicting none.", "caveats": ["By our own rule, a cell is partly crystallised if its cations' strongest Bragg peak is over half a perfect crystal's. Glassy ones have 0.15 to 0.4 of it, and some lie between.", "The hybrid's gaps of these glasses can miss those of real films by about 2 eV either way. Silica's is 9.9 eV against a measured 8.9 (Afanas'ev and Stesmans, 2000), and MgO's barriers on GaN are 2.3 eV for holes and 0.1 for electrons, against a measured 1.2 and 2.8 (Supardan and colleagues, 2019)."], "quench_ps": 13.8, "partly_crystallised": false, "strongest_bragg_peak_of_the_cations": 0.379, "barriers_ev": {"electrons": -0.119, "holes": 2.974}, "r2scan_gap_at_one_k_point_ev": 2.32, "largest_force_left_ev_angstrom": 0.142, "structure_from_learned_potential": {"lattice_angstrom": [[9.228, 5.328, 0.0], [-9.228, 5.328, 0.0], [0.0, 0.0, 43.801]], "sites_fractional": [["Si", 0.0003, 0.5029, 0.6266], ["Si", 0.17, 0.838, 0.6268], ["Si", 0.0012, 0.0058, 0.6266], ["Si", 0.1697, 0.3402, 0.6268], ["Si", 0.3371, 0.6724, 0.6257], ["Si", 0.3347, 0.1688, 0.6257], ["Si", 0.5, 0.5022, 0.6221], ["Si", 0.672, 0.8421, 0.627], ["Si", 0.498, 0.0044, 0.627], ["Si", 0.6687, 0.3449, 0.6272], ["Si", 0.8349, 0.6733, 0.6233], ["Si", 0.8373, 0.1695, 0.6276], ["C", 0.1677, 0.6706, 0.6122], ["C", 0.3335, 0.0025, 0.6111], ["C", 0.1681, 0.1715, 0.6123], ["C", 0.3328, 0.5034, 0.6104], ["C", 0.5043, 0.8406, 0.6121], ["C", 0.5006, 0.334, 0.6105], ["C", 0.6677, 0.6732, 0.6105], ["C", 0.8366, 0.0053, 0.6114], ["C", 0.6695, 0.1733, 0.6143], ["C", 0.8353, 0.5052, 0.611], ["C", 0.004, 0.8402, 0.6119], ["C", 0.0013, 0.3358, 0.6121], ["Si", 0.1667, 0.6675, 0.5688], ["Si", 0.3333, 1.0, 0.5683], ["Si", 0.1666, 0.1675, 0.5687], ["Si", 0.3324, 0.5002, 0.5679], ["Si", 0.501, 0.8348, 0.5688], ["Si", 0.5001, 0.3326, 0.5679], ["Si", 0.6668, 0.6684, 0.5678], ["Si", 0.8339, 0.001, 0.5685], ["Si", 0.6673, 0.168, 0.5695], ["Si", 0.8335, 0.5003, 0.5682], ["Si", 0.0011, 0.8349, 0.5684], ["Si", 0.0001, 0.3334, 0.5688], ["C", 0.1667, 0.5, 0.5539], ["C", 0.3333, 0.8333, 0.5539], ["C", 0.1667, 1.0, 0.5539], ["C", 0.3333, 0.3333, 0.5539], ["C", 0.5, 0.6667, 0.5539], ["C", 0.5, 0.1667, 0.5539], ["C", 0.6667, 0.5, 0.5539], ["C", 0.8333, 0.8333, 0.5539], ["C", 0.6667, 1.0, 0.5539], ["C", 0.8333, 0.3333, 0.5539], ["C", 0.0, 0.6667, 0.5539], ["C", 0.0, 0.1667, 0.5539], ["Si", 0.1667, 0.5, 0.5107], ["Si", 0.3333, 0.8333, 0.5107], ["Si", 0.1667, 1.0, 0.5107], ["Si", 0.3333, 0.3333, 0.5107], ["Si", 0.5, 0.6667, 0.5107], ["Si", 0.5, 0.1667, 0.5107], ["Si", 0.6667, 0.5, 0.5107], ["Si", 0.8333, 0.8333, 0.5107], ["Si", 0.6667, 1.0, 0.5107], ["Si", 0.8333, 0.3333, 0.5107], ["Si", 0.0, 0.6667, 0.5107], ["Si", 0.0, 0.1667, 0.5107], ["C", 0.1667, 0.6667, 0.4963], ["C", 0.3333, 0.0, 0.4963], ["C", 0.1667, 0.1667, 0.4963], ["C", 0.3333, 0.5, 0.4963], ["C", 0.5, 0.8333, 0.4963], ["C", 0.5, 0.3333, 0.4963], ["C", 0.6667, 0.6667, 0.4963], ["C", 0.8333, 0.0, 0.4963], ["C", 0.6667, 0.1667, 0.4963], ["C", 0.8333, 0.5, 0.4963], ["C", 0.0, 0.8333, 0.4963], ["C", 0.0, 0.3333, 0.4963], ["Si", 0.1667, 0.6667, 0.4532], ["Si", 0.3333, 0.0, 0.4532], ["Si", 0.1667, 0.1667, 0.4532], ["Si", 0.3333, 0.5, 0.4532], ["Si", 0.5, 0.8333, 0.4532], ["Si", 0.5, 0.3333, 0.4532], ["Si", 0.6667, 0.6667, 0.4532], ["Si", 0.8333, 0.0, 0.4532], ["Si", 0.6667, 0.1667, 0.4532], ["Si", 0.8333, 0.5, 0.4532], ["Si", 0.0, 0.8333, 0.4532], ["Si", 0.0, 0.3333, 0.4532], ["C", 1.0, 0.5, 0.439], ["C", 0.1667, 0.8333, 0.439], ["C", 0.0, 0.0, 0.439], ["C", 0.1667, 0.3333, 0.439], ["C", 0.3333, 0.6667, 0.439], ["C", 0.3333, 0.1667, 0.439], ["C", 0.5, 0.5, 0.439], ["C", 0.6667, 0.8333, 0.439], ["C", 0.5, 1.0, 0.439], ["C", 0.6667, 0.3333, 0.439], ["C", 0.8333, 0.6667, 0.439], ["C", 0.8333, 0.1667, 0.439], ["Si", 1.0, 0.5, 0.3957], ["Si", 0.1667, 0.8333, 0.3957], ["Si", 0.0, 0.0, 0.3957], ["Si", 0.1667, 0.3333, 0.3957], ["Si", 0.3333, 0.6667, 0.3957], ["Si", 0.3333, 0.1667, 0.3957], ["Si", 0.5, 0.5, 0.3957], ["Si", 0.6667, 0.8333, 0.3957], ["Si", 0.5, 1.0, 0.3957], ["Si", 0.6667, 0.3333, 0.3957], ["Si", 0.8333, 0.6667, 0.3957], ["Si", 0.8333, 0.1667, 0.3957], ["C", 0.1667, 0.6667, 0.3813], ["C", 0.3333, 0.0, 0.3813], ["C", 0.1667, 0.1667, 0.3813], ["C", 0.3333, 0.5, 0.3813], ["C", 0.5, 0.8333, 0.3813], ["C", 0.5, 0.3333, 0.3813], ["C", 0.6667, 0.6667, 0.3813], ["C", 0.8333, 0.0, 0.3813], ["C", 0.6667, 0.1667, 0.3813], ["C", 0.8333, 0.5, 0.3813], ["C", 0.0, 0.8333, 0.3813], ["C", 0.0, 0.3333, 0.3813], ["H", 0.1667, 0.6667, 0.3569], ["H", 0.3333, 0.0, 0.3569], ["H", 0.1667, 0.1667, 0.3569], ["H", 0.3333, 0.5, 0.3569], ["H", 0.5, 0.8333, 0.3569], ["H", 0.5, 0.3333, 0.3569], ["H", 0.6667, 0.6667, 0.3569], ["H", 0.8333, 0.0, 0.3569], ["H", 0.6667, 0.1667, 0.3569], ["H", 0.8333, 0.5, 0.3569], ["H", 0.0, 0.8333, 0.3569], ["H", 0.0, 0.3333, 0.3569], ["Si", 0.9907, 0.4953, 0.9983], ["Si", 0.1611, 0.8334, 0.9992], ["Si", 0.9929, 0.9977, 0.0006], ["Si", 0.1621, 0.329, 0.0009], ["Si", 0.3248, 0.6638, 0.9994], ["Si", 0.3278, 0.1652, 0.0018], ["Si", 0.4928, 0.4986, 0.0001], ["Si", 0.6602, 0.8344, 0.9992], ["Si", 0.4958, 0.0001, 0.0006], ["Si", 0.6601, 0.3322, 1.0], ["Si", 0.8309, 0.6712, 0.9988], ["Si", 0.8328, 0.1655, 0.9979], ["C", 0.1588, 0.6641, 0.0131], ["C", 0.3298, 0.9986, 0.0147], ["C", 0.1614, 0.1634, 0.0151], ["C", 0.3274, 0.4988, 0.0145], ["C", 0.493, 0.8321, 0.0137], ["C", 0.4954, 0.3332, 0.0148], ["C", 0.662, 0.6669, 0.0135], ["C", 0.8274, 0.9988, 0.0142], ["C", 0.665, 0.1665, 0.0133], ["C", 0.8271, 0.5003, 0.0129], ["C", 0.9961, 0.8331, 0.0147], ["C", 0.996, 0.3322, 0.0138], ["Si", 0.165, 0.6658, 0.0568], ["Si", 0.3327, 0.9994, 0.0577], ["Si", 0.1657, 0.166, 0.0579], ["Si", 0.3323, 0.5, 0.0575], ["Si", 0.4989, 0.8332, 0.0572], ["Si", 0.4996, 0.3337, 0.0577], ["Si", 0.6663, 0.667, 0.0569], ["Si", 0.8322, 0.9998, 0.0572], ["Si", 0.6668, 0.1666, 0.057], ["Si", 0.8323, 0.5003, 0.0568], ["Si", 0.9993, 0.8331, 0.0574], ["Si", 0.9991, 0.3332, 0.0571], ["C", 0.1667, 0.5, 0.0717], ["C", 0.3333, 0.8333, 0.0717], ["C", 0.1667, 1.0, 0.0717], ["C", 0.3333, 0.3333, 0.0717], ["C", 0.5, 0.6667, 0.0717], ["C", 0.5, 0.1667, 0.0717], ["C", 0.6667, 0.5, 0.0717], ["C", 0.8333, 0.8333, 0.0717], ["C", 0.6667, 1.0, 0.0717], ["C", 0.8333, 0.3333, 0.0717], ["C", 0.0, 0.6667, 0.0717], ["C", 0.0, 0.1667, 0.0717], ["Si", 0.1667, 0.5, 0.115], ["Si", 0.3333, 0.8333, 0.115], ["Si", 0.1667, 1.0, 0.115], ["Si", 0.3333, 0.3333, 0.115], ["Si", 0.5, 0.6667, 0.115], ["Si", 0.5, 0.1667, 0.115], ["Si", 0.6667, 0.5, 0.115], ["Si", 0.8333, 0.8333, 0.115], ["Si", 0.6667, 1.0, 0.115], ["Si", 0.8333, 0.3333, 0.115], ["Si", 0.0, 0.6667, 0.115], ["Si", 0.0, 0.1667, 0.115], ["C", 0.1667, 0.6667, 0.1294], ["C", 0.3333, 0.0, 0.1294], ["C", 0.1667, 0.1667, 0.1294], ["C", 0.3333, 0.5, 0.1294], ["C", 0.5, 0.8333, 0.1294], ["C", 0.5, 0.3333, 0.1294], ["C", 0.6667, 0.6667, 0.1294], ["C", 0.8333, 0.0, 0.1294], ["C", 0.6667, 0.1667, 0.1294], ["C", 0.8333, 0.5, 0.1294], ["C", 0.0, 0.8333, 0.1294], ["C", 0.0, 0.3333, 0.1294], ["Si", 0.1667, 0.6667, 0.1725], ["Si", 0.3333, 0.0, 0.1725], ["Si", 0.1667, 0.1667, 0.1725], ["Si", 0.3333, 0.5, 0.1725], ["Si", 0.5, 0.8333, 0.1725], ["Si", 0.5, 0.3333, 0.1725], ["Si", 0.6667, 0.6667, 0.1725], ["Si", 0.8333, 0.0, 0.1725], ["Si", 0.6667, 0.1667, 0.1725], ["Si", 0.8333, 0.5, 0.1725], ["Si", 0.0, 0.8333, 0.1725], ["Si", 0.0, 0.3333, 0.1725], ["C", 1.0, 0.5, 0.1867], ["C", 0.1667, 0.8333, 0.1867], ["C", 0.0, 0.0, 0.1867], ["C", 0.1667, 0.3333, 0.1867], ["C", 0.3333, 0.6667, 0.1867], ["C", 0.3333, 0.1667, 0.1867], ["C", 0.5, 0.5, 0.1867], ["C", 0.6667, 0.8333, 0.1867], ["C", 0.5, 1.0, 0.1867], ["C", 0.6667, 0.3333, 0.1867], ["C", 0.8333, 0.6667, 0.1867], ["C", 0.8333, 0.1667, 0.1867], ["Si", 1.0, 0.5, 0.2299], ["Si", 0.1667, 0.8333, 0.2299], ["Si", 0.0, 0.0, 0.2299], ["Si", 0.1667, 0.3333, 0.2299], ["Si", 0.3333, 0.6667, 0.2299], ["Si", 0.3333, 0.1667, 0.2299], ["Si", 0.5, 0.5, 0.2299], ["Si", 0.6667, 0.8333, 0.2299], ["Si", 0.5, 1.0, 0.2299], ["Si", 0.6667, 0.3333, 0.2299], ["Si", 0.8333, 0.6667, 0.2299], ["Si", 0.8333, 0.1667, 0.2299], ["C", 0.1667, 0.6667, 0.2443], ["C", 0.3333, 0.0, 0.2443], ["C", 0.1667, 0.1667, 0.2443], ["C", 0.3333, 0.5, 0.2443], ["C", 0.5, 0.8333, 0.2443], ["C", 0.5, 0.3333, 0.2443], ["C", 0.6667, 0.6667, 0.2443], ["C", 0.8333, 0.0, 0.2443], ["C", 0.6667, 0.1667, 0.2443], ["C", 0.8333, 0.5, 0.2443], ["C", 0.0, 0.8333, 0.2443], ["C", 0.0, 0.3333, 0.2443], ["H", 0.1667, 0.6667, 0.2688], ["H", 0.3333, 0.0, 0.2688], ["H", 0.1667, 0.1667, 0.2688], ["H", 0.3333, 0.5, 0.2688], ["H", 0.5, 0.8333, 0.2688], ["H", 0.5, 0.3333, 0.2688], ["H", 0.6667, 0.6667, 0.2688], ["H", 0.8333, 0.0, 0.2688], ["H", 0.6667, 0.1667, 0.2688], ["H", 0.8333, 0.5, 0.2688], ["H", 0.0, 0.8333, 0.2688], ["H", 0.0, 0.3333, 0.2688], ["O", 0.67, 0.3756, 0.6643], ["O", 0.8509, 0.1663, 0.9608], ["Ge", 0.6596, 0.1534, 0.7196], ["Sc", 0.4867, 0.2364, 0.7569], ["Ge", 0.6811, 0.5329, 0.6825], ["O", 0.4992, 0.5758, 0.8597], ["Sc", 0.4515, 0.8888, 0.863], ["O", 0.9671, 0.5974, 0.9057], ["Sc", 0.8607, 0.6636, 0.8814], ["Ge", 0.4856, 0.1659, 0.9473], ["Ge", 0.3597, 0.521, 0.8314], ["Sc", 0.5162, 0.8753, 0.7519], ["O", 0.5941, 0.3652, 0.859], ["O", 0.8105, 0.5963, 0.7135], ["O", 0.0407, 0.8828, 0.8127], ["O", 0.8211, 0.3102, 0.72], ["O", 0.5838, 0.0971, 0.7588], ["Ge", 0.6486, 0.8226, 0.8079], ["O", 0.4633, 0.6662, 0.7411], ["O", 0.3654, 0.8689, 0.7171], ["O", 0.7699, 0.3007, 0.9058], ["O", 0.4834, 0.5008, 0.9627], ["O", 0.8227, 0.8243, 0.9036], ["O", 0.4715, 0.6473, 0.9162], ["Sc", 0.9156, 0.0816, 0.7636], ["O", 0.1779, 0.3471, 0.6651], ["O", 0.0657, 0.7358, 0.7333], ["O", 0.5293, 0.6337, 0.8044], ["O", 0.9972, 0.0107, 0.6651], ["O", 0.2004, 0.013, 0.71], ["O", 0.6453, 0.8339, 0.9618], ["O", 0.6413, 0.3165, 0.962], ["O", 0.7965, 0.6378, 0.7806], ["O", 0.3362, 0.6812, 0.8336], ["Ge", 0.7851, 0.9365, 0.8791], ["O", 0.7645, 0.8783, 0.8396], ["O", 0.1812, 0.5433, 0.7172], ["Ge", 0.5218, 0.4538, 0.882], ["O", 0.6222, 0.9185, 0.8913], ["O", 0.6935, 0.8622, 0.6642], ["O", 0.8363, 0.6949, 0.9613], ["O", 0.6856, 0.9997, 0.717], ["O", 0.4452, 0.1577, 0.9083], ["O", 0.5032, 0.4983, 0.6589], ["Ge", 0.2427, 0.2575, 0.7959], ["O", 0.4806, 0.0074, 0.6641], ["Sc", 0.4734, 0.829, 0.9303], ["Sc", 0.9991, 0.3669, 0.6954], ["O", 0.9882, 0.9999, 0.9632], ["O", 0.1662, 0.3164, 0.9635], ["Sc", 0.72, 0.6846, 0.7406], ["O", 0.493, 0.0099, 0.9613], ["O", 0.3362, 0.1648, 0.9642], ["O", 0.0513, 0.6228, 0.8068], ["O", 0.7375, 0.8739, 0.7717], ["O", 0.8565, 0.8735, 0.7159], ["O", 0.9247, 0.1165, 0.8774], ["Ge", 0.8318, 0.9987, 0.6898], ["O", 0.3887, 0.3659, 0.821], ["O", 0.8502, 0.1624, 0.6658], ["Sc", 0.6177, 0.4782, 0.8093], ["O", 0.1747, 0.8499, 0.6648], ["Sc", 0.3794, 0.548, 0.6892], ["Ge", 0.933, 0.6942, 0.8071], ["O", 0.8265, 0.308, 0.8407], ["Sc", 0.6621, 0.152, 0.8063], ["Ge", 0.2088, 0.7091, 0.7309], ["Sc", 0.9939, 0.7997, 0.698], ["Ge", 0.6947, 0.2721, 0.8689], ["Sc", 0.2998, 0.4896, 0.9355], ["O", 0.9923, 0.4901, 0.6632], ["O", 0.3262, 0.1565, 0.6632], ["Ge", 0.2392, 0.7309, 0.8082], ["O", 0.0577, 0.8408, 0.8764], ["O", 0.8104, 0.6084, 0.8375], ["Ge", 0.3904, 0.4819, 0.7503], ["O", 0.9687, 0.4834, 0.9614], ["O", 0.3079, 0.364, 0.719], ["O", 0.985, 0.1549, 0.7161], ["O", 0.5016, 0.1657, 0.7111], ["O", 0.1555, 0.8435, 0.9623], ["O", 0.607, 0.2991, 0.7953], ["O", 0.2978, 0.7543, 0.7703], ["Sc", 0.0242, 0.8669, 0.9358], ["O", 0.1266, 0.0754, 0.9156], ["O", 0.5775, 0.5816, 0.7069], ["Sc", 0.9766, 0.2387, 0.8355], ["Sc", 0.1785, 0.1791, 0.6945], ["O", 0.5337, 0.4531, 0.7617], ["Ge", 0.1556, 0.9327, 0.8451], ["Sc", 0.0037, 0.1757, 0.9338], ["O", 0.2873, 0.8897, 0.8306], ["Sc", 0.6503, 0.6692, 0.9383], ["O", 0.3207, 0.6603, 0.9618], ["O", 0.2524, 0.4169, 0.7781], ["O", 0.5726, 0.1025, 0.8527], ["O", 0.1745, 0.3981, 0.8388], ["O", 0.2941, 0.1601, 0.7729], ["O", 0.0746, 0.3872, 0.9155], ["Ge", 0.2845, 0.1568, 0.8955], ["O", 0.3489, 0.3463, 0.8991], ["O", 0.6679, 0.5381, 0.9062], ["O", 0.5513, 0.9154, 0.8043], ["O", 0.3531, 0.8492, 0.8999], ["Ge", 0.944, 0.4404, 0.9222], ["O", 0.3486, 0.6718, 0.6621], ["O", 0.0589, 0.1448, 0.802], ["Ge", 0.3426, 0.0068, 0.6884], ["O", 0.8464, 0.1701, 0.7924], ["O", 0.831, 0.6806, 0.6608], ["O", 0.2617, 0.1145, 0.8561]]}, "structure_after_r2scan": {"lattice_angstrom": [[9.228, 5.328, 0.0], [-9.228, 5.328, 0.0], [0.0, 0.0, 43.801]], "sites_fractional": [["Si", 0.0022, 0.5011, 0.6266], ["Si", 0.1721, 0.8357, 0.6263], ["Si", 0.0032, 0.0033, 0.6261], ["Si", 0.1714, 0.3379, 0.6267], ["Si", 0.3392, 0.6699, 0.626], ["Si", 0.3375, 0.1673, 0.6253], ["Si", 0.5024, 0.5012, 0.6225], ["Si", 0.6742, 0.8395, 0.6269], ["Si", 0.5002, 0.0017, 0.6265], ["Si", 0.6702, 0.3422, 0.6268], ["Si", 0.8366, 0.6712, 0.6231], ["Si", 0.8388, 0.1669, 0.6276], ["C", 0.1698, 0.6685, 0.6123], ["C", 0.3357, 0.0011, 0.6109], ["C", 0.1703, 0.1698, 0.6124], ["C", 0.3348, 0.5015, 0.6108], ["C", 0.5059, 0.8379, 0.6122], ["C", 0.5022, 0.3333, 0.6106], ["C", 0.6694, 0.6712, 0.6105], ["C", 0.8381, 0.0033, 0.6114], ["C", 0.6711, 0.1712, 0.6143], ["C", 0.8371, 0.5034, 0.6111], ["C", 0.0056, 0.838, 0.6118], ["C", 0.0027, 0.3341, 0.6124], ["Si", 0.1671, 0.667, 0.5688], ["Si", 0.3336, 0.9998, 0.5682], ["Si", 0.167, 0.1673, 0.5686], ["Si", 0.3328, 0.4999, 0.568], ["Si", 0.5012, 0.8341, 0.5688], ["Si", 0.5003, 0.3326, 0.5679], ["Si", 0.6669, 0.668, 0.5678], ["Si", 0.8341, 0.0007, 0.5684], ["Si", 0.6677, 0.1677, 0.5694], ["Si", 0.8338, 0.5, 0.5682], ["Si", 0.0013, 0.8344, 0.5683], ["Si", 0.0004, 0.333, 0.5688], ["C", 0.1667, 0.5, 0.5539], ["C", 0.3333, 0.8333, 0.5539], ["C", 0.1667, 1.0, 0.5539], ["C", 0.3333, 0.3333, 0.5539], ["C", 0.5, 0.6667, 0.5539], ["C", 0.5, 0.1667, 0.5539], ["C", 0.6667, 0.5, 0.5539], ["C", 0.8333, 0.8333, 0.5539], ["C", 0.6667, 1.0, 0.5539], ["C", 0.8333, 0.3333, 0.5539], ["C", 0.0, 0.6667, 0.5539], ["C", 0.0, 0.1667, 0.5539], ["Si", 0.1667, 0.5, 0.5107], ["Si", 0.3333, 0.8333, 0.5107], ["Si", 0.1667, 1.0, 0.5107], ["Si", 0.3333, 0.3333, 0.5107], ["Si", 0.5, 0.6667, 0.5107], ["Si", 0.5, 0.1667, 0.5107], ["Si", 0.6667, 0.5, 0.5107], ["Si", 0.8333, 0.8333, 0.5107], ["Si", 0.6667, 1.0, 0.5107], ["Si", 0.8333, 0.3333, 0.5107], ["Si", 0.0, 0.6667, 0.5107], ["Si", 0.0, 0.1667, 0.5107], ["C", 0.1667, 0.6667, 0.4963], ["C", 0.3333, 0.0, 0.4963], ["C", 0.1667, 0.1667, 0.4963], ["C", 0.3333, 0.5, 0.4963], ["C", 0.5, 0.8333, 0.4963], ["C", 0.5, 0.3333, 0.4963], ["C", 0.6667, 0.6667, 0.4963], ["C", 0.8333, 0.0, 0.4963], ["C", 0.6667, 0.1667, 0.4963], ["C", 0.8333, 0.5, 0.4963], ["C", 0.0, 0.8333, 0.4963], ["C", 0.0, 0.3333, 0.4963], ["Si", 0.1667, 0.6667, 0.4532], ["Si", 0.3333, 0.0, 0.4532], ["Si", 0.1667, 0.1667, 0.4532], ["Si", 0.3333, 0.5, 0.4532], ["Si", 0.5, 0.8333, 0.4532], ["Si", 0.5, 0.3333, 0.4532], ["Si", 0.6667, 0.6667, 0.4532], ["Si", 0.8333, 0.0, 0.4532], ["Si", 0.6667, 0.1667, 0.4532], ["Si", 0.8333, 0.5, 0.4532], ["Si", 0.0, 0.8333, 0.4532], ["Si", 0.0, 0.3333, 0.4532], ["C", 1.0, 0.5, 0.439], ["C", 0.1667, 0.8333, 0.439], ["C", 0.0, 0.0, 0.439], ["C", 0.1667, 0.3333, 0.439], ["C", 0.3333, 0.6667, 0.439], ["C", 0.3333, 0.1667, 0.439], ["C", 0.5, 0.5, 0.439], ["C", 0.6667, 0.8333, 0.439], ["C", 0.5, 1.0, 0.439], ["C", 0.6667, 0.3333, 0.439], ["C", 0.8333, 0.6667, 0.439], ["C", 0.8333, 0.1667, 0.439], ["Si", 1.0, 0.5, 0.3957], ["Si", 0.1667, 0.8333, 0.3957], ["Si", 0.0, 0.0, 0.3957], ["Si", 0.1667, 0.3333, 0.3957], ["Si", 0.3333, 0.6667, 0.3957], ["Si", 0.3333, 0.1667, 0.3957], ["Si", 0.5, 0.5, 0.3957], ["Si", 0.6667, 0.8333, 0.3957], ["Si", 0.5, 1.0, 0.3957], ["Si", 0.6667, 0.3333, 0.3957], ["Si", 0.8333, 0.6667, 0.3957], ["Si", 0.8333, 0.1667, 0.3957], ["C", 0.1667, 0.6667, 0.3813], ["C", 0.3333, 0.0, 0.3813], ["C", 0.1667, 0.1667, 0.3813], ["C", 0.3333, 0.5, 0.3813], ["C", 0.5, 0.8333, 0.3813], ["C", 0.5, 0.3333, 0.3813], ["C", 0.6667, 0.6667, 0.3813], ["C", 0.8333, 0.0, 0.3813], ["C", 0.6667, 0.1667, 0.3813], ["C", 0.8333, 0.5, 0.3813], ["C", 0.0, 0.8333, 0.3813], ["C", 0.0, 0.3333, 0.3813], ["H", 0.1667, 0.6667, 0.3569], ["H", 0.3333, 0.0, 0.3569], ["H", 0.1667, 0.1667, 0.3569], ["H", 0.3333, 0.5, 0.3569], ["H", 0.5, 0.8333, 0.3569], ["H", 0.5, 0.3333, 0.3569], ["H", 0.6667, 0.6667, 0.3569], ["H", 0.8333, 0.0, 0.3569], ["H", 0.6667, 0.1667, 0.3569], ["H", 0.8333, 0.5, 0.3569], ["H", 0.0, 0.8333, 0.3569], ["H", 0.0, 0.3333, 0.3569], ["Si", 0.9934, 0.4934, 0.9983], ["Si", 0.1638, 0.832, 0.9994], ["Si", 0.9957, 0.9963, 0.0008], ["Si", 0.1652, 0.328, 0.0012], ["Si", 0.3273, 0.6621, 0.9993], ["Si", 0.3305, 0.1639, 0.0017], ["Si", 0.4956, 0.4969, 0.0001], ["Si", 0.6629, 0.8323, 0.9992], ["Si", 0.4982, 0.9981, 0.0009], ["Si", 0.6627, 0.3303, 0.9999], ["Si", 0.8336, 0.6693, 0.999], ["Si", 0.8359, 0.1644, 0.9981], ["C", 0.1612, 0.6627, 0.0129], ["C", 0.332, 0.9974, 0.0147], ["C", 0.1639, 0.1621, 0.015], ["C", 0.3303, 0.4978, 0.0144], ["C", 0.4955, 0.8305, 0.0136], ["C", 0.4979, 0.3319, 0.0147], ["C", 0.6645, 0.6654, 0.0135], ["C", 0.8295, 0.9972, 0.0141], ["C", 0.6676, 0.1651, 0.0133], ["C", 0.8297, 0.4986, 0.0127], ["C", 0.9985, 0.8319, 0.0147], ["C", 0.9988, 0.3313, 0.0139], ["Si", 0.1653, 0.6655, 0.0568], ["Si", 0.3329, 0.9991, 0.0577], ["Si", 0.1661, 0.1656, 0.0579], ["Si", 0.3326, 0.4997, 0.0575], ["Si", 0.4991, 0.8328, 0.0572], ["Si", 0.4999, 0.3335, 0.0576], ["Si", 0.6666, 0.6666, 0.057], ["Si", 0.8324, 0.9994, 0.0572], ["Si", 0.6673, 0.1664, 0.0571], ["Si", 0.8326, 0.4999, 0.0568], ["Si", 0.9995, 0.8329, 0.0575], ["Si", 0.9997, 0.333, 0.0571], ["C", 0.1667, 0.5, 0.0717], ["C", 0.3333, 0.8333, 0.0717], ["C", 0.1667, 1.0, 0.0717], ["C", 0.3333, 0.3333, 0.0717], ["C", 0.5, 0.6667, 0.0717], ["C", 0.5, 0.1667, 0.0717], ["C", 0.6667, 0.5, 0.0717], ["C", 0.8333, 0.8333, 0.0717], ["C", 0.6667, 1.0, 0.0717], ["C", 0.8333, 0.3333, 0.0717], ["C", 0.0, 0.6667, 0.0717], ["C", 0.0, 0.1667, 0.0717], ["Si", 0.1667, 0.5, 0.115], ["Si", 0.3333, 0.8333, 0.115], ["Si", 0.1667, 1.0, 0.115], ["Si", 0.3333, 0.3333, 0.115], ["Si", 0.5, 0.6667, 0.115], ["Si", 0.5, 0.1667, 0.115], ["Si", 0.6667, 0.5, 0.115], ["Si", 0.8333, 0.8333, 0.115], ["Si", 0.6667, 1.0, 0.115], ["Si", 0.8333, 0.3333, 0.115], ["Si", 0.0, 0.6667, 0.115], ["Si", 0.0, 0.1667, 0.115], ["C", 0.1667, 0.6667, 0.1294], ["C", 0.3333, 0.0, 0.1294], ["C", 0.1667, 0.1667, 0.1294], ["C", 0.3333, 0.5, 0.1294], ["C", 0.5, 0.8333, 0.1294], ["C", 0.5, 0.3333, 0.1294], ["C", 0.6667, 0.6667, 0.1294], ["C", 0.8333, 0.0, 0.1294], ["C", 0.6667, 0.1667, 0.1294], ["C", 0.8333, 0.5, 0.1294], ["C", 0.0, 0.8333, 0.1294], ["C", 0.0, 0.3333, 0.1294], ["Si", 0.1667, 0.6667, 0.1725], ["Si", 0.3333, 0.0, 0.1725], ["Si", 0.1667, 0.1667, 0.1725], ["Si", 0.3333, 0.5, 0.1725], ["Si", 0.5, 0.8333, 0.1725], ["Si", 0.5, 0.3333, 0.1725], ["Si", 0.6667, 0.6667, 0.1725], ["Si", 0.8333, 0.0, 0.1725], ["Si", 0.6667, 0.1667, 0.1725], ["Si", 0.8333, 0.5, 0.1725], ["Si", 0.0, 0.8333, 0.1725], ["Si", 0.0, 0.3333, 0.1725], ["C", 1.0, 0.5, 0.1867], ["C", 0.1667, 0.8333, 0.1867], ["C", 0.0, 0.0, 0.1867], ["C", 0.1667, 0.3333, 0.1867], ["C", 0.3333, 0.6667, 0.1867], ["C", 0.3333, 0.1667, 0.1867], ["C", 0.5, 0.5, 0.1867], ["C", 0.6667, 0.8333, 0.1867], ["C", 0.5, 1.0, 0.1867], ["C", 0.6667, 0.3333, 0.1867], ["C", 0.8333, 0.6667, 0.1867], ["C", 0.8333, 0.1667, 0.1867], ["Si", 1.0, 0.5, 0.2299], ["Si", 0.1667, 0.8333, 0.2299], ["Si", 0.0, 0.0, 0.2299], ["Si", 0.1667, 0.3333, 0.2299], ["Si", 0.3333, 0.6667, 0.2299], ["Si", 0.3333, 0.1667, 0.2299], ["Si", 0.5, 0.5, 0.2299], ["Si", 0.6667, 0.8333, 0.2299], ["Si", 0.5, 1.0, 0.2299], ["Si", 0.6667, 0.3333, 0.2299], ["Si", 0.8333, 0.6667, 0.2299], ["Si", 0.8333, 0.1667, 0.2299], ["C", 0.1667, 0.6667, 0.2443], ["C", 0.3333, 0.0, 0.2443], ["C", 0.1667, 0.1667, 0.2443], ["C", 0.3333, 0.5, 0.2443], ["C", 0.5, 0.8333, 0.2443], ["C", 0.5, 0.3333, 0.2443], ["C", 0.6667, 0.6667, 0.2443], ["C", 0.8333, 0.0, 0.2443], ["C", 0.6667, 0.1667, 0.2443], ["C", 0.8333, 0.5, 0.2443], ["C", 0.0, 0.8333, 0.2443], ["C", 0.0, 0.3333, 0.2443], ["H", 0.1667, 0.6667, 0.2688], ["H", 0.3333, 0.0, 0.2688], ["H", 0.1667, 0.1667, 0.2688], ["H", 0.3333, 0.5, 0.2688], ["H", 0.5, 0.8333, 0.2688], ["H", 0.5, 0.3333, 0.2688], ["H", 0.6667, 0.6667, 0.2688], ["H", 0.8333, 0.0, 0.2688], ["H", 0.6667, 0.1667, 0.2688], ["H", 0.8333, 0.5, 0.2688], ["H", 0.0, 0.8333, 0.2688], ["H", 0.0, 0.3333, 0.2688], ["O", 0.671, 0.37, 0.6641], ["O", 0.8572, 0.1654, 0.9611], ["Ge", 0.6691, 0.1411, 0.719], ["Sc", 0.5012, 0.2256, 0.7562], ["Ge", 0.6876, 0.5281, 0.6821], ["O", 0.5116, 0.5598, 0.8599], ["Sc", 0.4645, 0.8733, 0.8634], ["O", 0.9692, 0.5839, 0.9055], ["Sc", 0.8665, 0.6529, 0.8811], ["Ge", 0.4895, 0.1611, 0.9475], ["Ge", 0.3759, 0.5067, 0.8309], ["Sc", 0.5182, 0.862, 0.7505], ["O", 0.6075, 0.3496, 0.8593], ["O", 0.8222, 0.5853, 0.7123], ["O", 0.0542, 0.8638, 0.8122], ["O", 0.8269, 0.301, 0.7196], ["O", 0.5948, 0.085, 0.758], ["Ge", 0.6642, 0.8078, 0.8072], ["O", 0.4669, 0.6543, 0.7413], ["O", 0.3711, 0.8578, 0.7172], ["O", 0.7783, 0.2851, 0.9056], ["O", 0.488, 0.4985, 0.9627], ["O", 0.8313, 0.8161, 0.904], ["O", 0.4768, 0.6427, 0.9158], ["Sc", 0.9313, 0.0642, 0.7631], ["O", 0.1788, 0.3419, 0.6652], ["O", 0.0734, 0.7336, 0.7336], ["O", 0.5458, 0.6189, 0.8041], ["O", 0.0018, 0.0066, 0.6648], ["O", 0.2078, 0.0097, 0.7096], ["O", 0.6497, 0.8284, 0.9617], ["O", 0.6449, 0.3127, 0.9618], ["O", 0.8128, 0.6133, 0.78], ["O", 0.3529, 0.6671, 0.833], ["Ge", 0.7948, 0.9276, 0.8791], ["O", 0.7672, 0.8584, 0.8407], ["O", 0.184, 0.535, 0.7176], ["Ge", 0.5322, 0.4359, 0.8819], ["O", 0.6347, 0.9124, 0.8927], ["O", 0.698, 0.8562, 0.6642], ["O", 0.8402, 0.6917, 0.9614], ["O", 0.6936, 0.9874, 0.7164], ["O", 0.4487, 0.1422, 0.9086], ["O", 0.5084, 0.4992, 0.6596], ["Ge", 0.2591, 0.2435, 0.796], ["O", 0.4833, 0.9998, 0.6638], ["Sc", 0.481, 0.8252, 0.9312], ["Sc", 0.0049, 0.3623, 0.6942], ["O", 0.9927, 0.9972, 0.9633], ["O", 0.1718, 0.3149, 0.9638], ["Sc", 0.74, 0.6721, 0.741], ["O", 0.4966, 0.0055, 0.9616], ["O", 0.341, 0.1627, 0.964], ["O", 0.0644, 0.6025, 0.8082], ["O", 0.7665, 0.8559, 0.773], ["O", 0.8671, 0.8652, 0.7155], ["O", 0.9342, 0.106, 0.8756], ["Ge", 0.8395, 0.9903, 0.6893], ["O", 0.405, 0.3511, 0.8211], ["O", 0.854, 0.1572, 0.6658], ["Sc", 0.6327, 0.4628, 0.8089], ["O", 0.1792, 0.8466, 0.6645], ["Sc", 0.3908, 0.551, 0.6903], ["Ge", 0.947, 0.6747, 0.8071], ["O", 0.8388, 0.2932, 0.8397], ["Sc", 0.6754, 0.1361, 0.8052], ["Ge", 0.2129, 0.7008, 0.7313], ["Sc", 0.0031, 0.7935, 0.697], ["Ge", 0.7078, 0.2559, 0.8681], ["Sc", 0.3065, 0.4865, 0.9354], ["O", 0.9961, 0.4891, 0.6634], ["O", 0.3327, 0.1539, 0.663], ["Ge", 0.2518, 0.7151, 0.8087], ["O", 0.065, 0.8278, 0.8763], ["O", 0.8228, 0.5929, 0.8373], ["Ge", 0.4048, 0.4711, 0.75], ["O", 0.9736, 0.4781, 0.9613], ["O", 0.319, 0.3593, 0.7183], ["O", 0.9916, 0.145, 0.716], ["O", 0.5102, 0.1545, 0.7108], ["O", 0.1597, 0.8408, 0.9624], ["O", 0.6193, 0.2838, 0.7949], ["O", 0.3036, 0.7449, 0.7704], ["Sc", 0.0262, 0.8607, 0.9362], ["O", 0.1312, 0.0667, 0.9152], ["O", 0.591, 0.579, 0.7079], ["Sc", 0.9917, 0.2273, 0.8344], ["Sc", 0.1845, 0.1756, 0.6936], ["O", 0.5475, 0.441, 0.7612], ["Ge", 0.1659, 0.9158, 0.8451], ["Sc", 0.0112, 0.1709, 0.9351], ["O", 0.2989, 0.8728, 0.8313], ["Sc", 0.6549, 0.6632, 0.9379], ["O", 0.3262, 0.6566, 0.9617], ["O", 0.2708, 0.4048, 0.7787], ["O", 0.5865, 0.0864, 0.8517], ["O", 0.1912, 0.3844, 0.8389], ["O", 0.3088, 0.1469, 0.7723], ["O", 0.0815, 0.3802, 0.9154], ["Ge", 0.2894, 0.1428, 0.8952], ["O", 0.3586, 0.3329, 0.8987], ["O", 0.6741, 0.5287, 0.9066], ["O", 0.5672, 0.8996, 0.8017], ["O", 0.3616, 0.8387, 0.8993], ["Ge", 0.9482, 0.4291, 0.9224], ["O", 0.3509, 0.6656, 0.6626], ["O", 0.0756, 0.1322, 0.8021], ["Ge", 0.3488, 0.0052, 0.6875], ["O", 0.859, 0.15, 0.7919], ["O", 0.8337, 0.6777, 0.6607], ["O", 0.2712, 0.098, 0.856]]}, "definitions": "The barrier for holes is the channel's valence edge less the insulator's, and that for electrons is the insulator's conduction edge less the channel's. By our own rule, the glass's valence edge passes over one filled level for every 20 anions, which in oxides usually puts it 0.2 to 0.7 eV under the highest, and with nitrogen can put it further. Its conduction edge passes over up to as many empty levels that are spread over fewer than ten atoms.", "run_times": ["r²SCAN and HSE06 on the channel's crystal (8 atoms): 8 s on 16 vCPUs (Intel Xeon).", "melt, quench and vibrations of the glass with PET-MAD, 6 runs (110 atoms): 2,510 to 2,590 s each on 4 vCPUs (AMD EPYC).", "r²SCAN relaxation of the glass in the DFT code, 6 runs (110 atoms): 174 to 908 s each on 16 vCPUs (AMD EPYC, Intel Xeon).", "levels of the glass in the DFT code, once with HSE06 and twice with dielectric-dependent PBE0, 6 runs (110 atoms): 329 to 1,428 s each on 16 vCPUs (AMD EPYC).", "melt and quench of the insulator on the channel with PET-MAD, 10 runs (279 atoms): 670 to 2,472 s each on 16 vCPUs (AMD EPYC, Intel Xeon).", "r²SCAN relaxation of the stack in the DFT code, 10 runs (375 atoms): 186 to 394 s each on 16 vCPUs (AMD EPYC, Intel Xeon)."]}